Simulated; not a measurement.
{"material": "amorphous Mg₀.₆Hf₀.₄O₁.₄ on SiGe", "family": "amorphous insulators on silicon, germanium and other cubic channels", "design": {"channel": "SiGe", "host": "Mg", "guest": "Hf", "share": 0.4, "nitrogen": 0}, "what": "one periodic stack of amorphous Mg₀.₆Hf₀.₄O₁.₄ and SiGe(001), with two interfaces", "formula": "Hf22Mg33Ge44O93Si44", "method": "A stack is periodic, with two abrupt interfaces on SiGe(001), and has no native oxide, interlayer, hydrogen or fixed charge. The insulator has just enough extra anions to take the electrons of the faces' cut bonds. The channel is an unstrained, ordered cell of eight atoms, and not a random alloy. The insulator was melted and quenched between the faces by the learned potential PET-MAD, with every mass set to 25 u, under restraints that keep the channel whole, its back bonds free of anions, the anions apart and the film unpolarised. Then r²SCAN relaxed it for up to about eight steps at one k-point, with the channel's inner planes held, and lined up the two sides by the potentials at their atoms. The insulator's edges are medians over 6 cells of the glass alone, which PET-MAD quenched and r²SCAN relaxed. They are from PBE0 with 1/ε∞ of exact exchange, in one snapshot of PET-MAD's zero-point and 300 K vibrations. The channel's edges are HSE06's at r²SCAN's lattice, with the valence edge raised as spin–orbit coupling raises r²SCAN's. The code is our DFT code, but for the channel's lattice and spin–orbit shift and the glass's ε∞, which are VASP's.", "check_against_measurements": {"summary": "This method failed its check, against internal photoemission from one group on 12 channels and photoemission from seven groups on silicon. Between channels, a change in the insulator's conduction edge over the channel's valence edge was 0.68 eV off (root mean square), where 0.5 was allowed and predicting no change gives 0.70. A change of insulator was 0.69 eV off for electrons, against 0.64, and 0.87 for holes, against 0.92. Without silica, both were about twice as far off as predicting no change. Against internal photoemission, the conduction edges of insulators other than silica lay 0.5 eV too low on silicon, on average, and 0.5 eV too high on germanium. Barriers for holes were 0.7 eV too high on average, and Al₂O₃'s and HfO₂'s on silicon 0.9 to 2.3 eV too high. Nine of the alloy channels weren't compared, SiGe among them. The channel's gap, which the barrier for electrons subtracts, is unchecked, as are the density, the permittivity and the bonds.", "properties": {}}, "caveats": ["The potential feels no long-range field, and it sets where the ions near the interface end up, and so the interface's dipole. Melting eight pairs again in r²SCAN moved their mean barriers by up to 0.7 eV, and the standard errors leave that out.", "A stack has a gap if r²SCAN gives it over 0.3 eV at its one k-point. The others are averaged in, and the mean is unsound if they are the majority.", "By our own rule, a cell is partly crystallised if its cations' strongest Bragg peak is over half a perfect crystal's. Glassy ones have 0.15 to 0.4 of it, and some lie between.", "The hybrid's gaps of these glasses can miss those of real films by about 2 eV either way. Silica's is 9.9 eV against a measured 8.9 (Afanas'ev and Stesmans, 2000)."], "this_stack": {"electron_barrier_ev": 1.857, "hole_barrier_ev": 3.478, "r2scan_gap_at_one_k_point_ev": 0.695}, "mean_of_all_stacks": {"electron_barrier_ev": 1.997, "hole_barrier_ev": 3.338, "percent_with_a_gap": 100.0}, "partly_crystallised": false, "strongest_bragg_peak_of_the_cations": 0.197, "mean_atom_of_the_channel_faces": {"bonds_to_insulator_anions": 2.062, "bonds_to_insulator_cations": 0.188, "bonds_along_the_face": 0.0, "share_with_under_four_bonds": 0.125}, "largest_force_left_ev_angstrom": 0.052, "quench_ps": 13.8, "structure_from_learned_potential": {"lattice_angstrom": [[11.106, 0.0, 0.0], [0.0, 11.106, 0.0], [0.0, 0.0, 30.79]], "sites_fractional": [["Si", 0.028, 0.0093, 0.4389], ["Ge", 0.237, 0.2277, 0.4609], ["Si", 0.0167, 0.5628, 0.4747], ["Ge", 0.239, 0.7545, 0.4511], ["Si", 0.5469, 0.0085, 0.4495], ["Ge", 0.7491, 0.2359, 0.4482], ["Si", 0.5362, 0.5015, 0.4569], ["Ge", 0.7314, 0.7212, 0.442], ["Si", 0.1468, 0.3436, 0.4023], ["Ge", 0.3853, 0.1235, 0.4127], ["Si", 0.1345, 0.8732, 0.3978], ["Ge", 0.3822, 0.6136, 0.4134], ["Si", 0.6265, 0.373, 0.4052], ["Ge", 0.8844, 0.1245, 0.4013], ["Si", 0.6213, 0.8673, 0.3996], ["Ge", 0.8958, 0.605, 0.4083], ["Si", 0.004, 0.2519, 0.3588], ["Ge", 0.2594, 0.0082, 0.3601], ["Si", 0.0008, 0.7459, 0.3606], ["Ge", 0.2492, 0.5, 0.3638], ["Si", 0.501, 0.2488, 0.3624], ["Ge", 0.7493, 0.9988, 0.359], ["Si", 0.4928, 0.7409, 0.361], ["Ge", 0.7522, 0.4978, 0.3612], ["Si", 0.1223, 0.125, 0.3156], ["Ge", 0.3778, 0.375, 0.3156], ["Si", 0.1223, 0.625, 0.3156], ["Ge", 0.3778, 0.875, 0.3156], ["Si", 0.6223, 0.125, 0.3156], ["Ge", 0.8778, 0.375, 0.3156], ["Si", 0.6223, 0.625, 0.3156], ["Ge", 0.8778, 0.875, 0.3156], ["Si", 0.0027, 0.0, 0.2705], ["Ge", 0.2472, 0.25, 0.2705], ["Si", 0.0027, 0.5, 0.2705], ["Ge", 0.2472, 0.75, 0.2705], ["Si", 0.5027, 0.0, 0.2705], ["Ge", 0.7472, 0.25, 0.2705], ["Si", 0.5027, 0.5, 0.2705], ["Ge", 0.7472, 0.75, 0.2705], ["Si", 0.1223, 0.375, 0.2254], ["Ge", 0.3778, 0.125, 0.2254], ["Si", 0.1223, 0.875, 0.2254], ["Ge", 0.3778, 0.625, 0.2254], ["Si", 0.6223, 0.375, 0.2254], ["Ge", 0.8778, 0.125, 0.2254], ["Si", 0.6223, 0.875, 0.2254], ["Ge", 0.8778, 0.625, 0.2254], ["Si", 0.0027, 0.25, 0.1804], ["Ge", 0.2472, 0.0, 0.1804], ["Si", 0.0027, 0.75, 0.1804], ["Ge", 0.2472, 0.5, 0.1804], ["Si", 0.5027, 0.25, 0.1804], ["Ge", 0.7472, 0.0, 0.1804], ["Si", 0.5027, 0.75, 0.1804], ["Ge", 0.7472, 0.5, 0.1804], ["Si", 0.1223, 0.125, 0.1353], ["Ge", 0.3778, 0.375, 0.1353], ["Si", 0.1223, 0.625, 0.1353], ["Ge", 0.3778, 0.875, 0.1353], ["Si", 0.6223, 0.125, 0.1353], ["Ge", 0.8778, 0.375, 0.1353], ["Si", 0.6223, 0.625, 0.1353], ["Ge", 0.8778, 0.875, 0.1353], ["Si", 0.997, 0.0106, 0.0907], ["Ge", 0.2403, 0.2516, 0.0886], ["Si", 0.0015, 0.5025, 0.0871], ["Ge", 0.2439, 0.7521, 0.0878], ["Si", 0.4975, 0.0061, 0.0918], ["Ge", 0.7447, 0.2534, 0.0855], ["Si", 0.5035, 0.5015, 0.0885], ["Ge", 0.7493, 0.7473, 0.0913], ["Si", 0.1048, 0.366, 0.0398], ["Ge", 0.4002, 0.1534, 0.0455], ["Si", 0.1148, 0.889, 0.0451], ["Ge", 0.3829, 0.6295, 0.0433], ["Si", 0.6211, 0.3883, 0.0374], ["Ge", 0.8943, 0.1456, 0.0409], ["Si", 0.6213, 0.8776, 0.0512], ["Ge", 0.8831, 0.6385, 0.042], ["Si", 0.9821, 0.2856, 0.9753], ["Ge", 0.2592, 0.0197, 0.0106], ["Si", 0.9754, 0.7932, 0.9983], ["Ge", 0.2603, 0.4823, 0.0016], ["Si", 0.5043, 0.3173, 0.9767], ["Ge", 0.7605, 0.9939, 0.0082], ["Si", 0.5243, 0.7496, 0.002], ["Ge", 0.7368, 0.5419, 0.9922], ["O", 0.9248, 0.5937, 0.5137], ["Mg", 0.4149, 0.8808, 0.5334], ["Hf", 0.4111, 0.5162, 0.7992], ["O", 0.9799, 0.1652, 0.6985], ["Hf", 0.109, 0.5731, 0.6386], ["O", 0.3135, 0.5069, 0.5481], ["O", 0.3272, 0.3321, 0.7958], ["O", 0.4157, 0.1822, 0.6414], ["Mg", 0.36, 0.35, 0.6431], ["O", 0.2925, 0.3394, 0.7063], ["O", 0.9779, 0.8736, 0.5612], ["O", 0.6924, 0.539, 0.6699], ["O", 0.2668, 0.6203, 0.7722], ["O", 0.5497, 0.3891, 0.9321], ["Hf", 0.5642, 0.6277, 0.7028], ["Mg", 0.8948, 0.965, 0.7534], ["O", 0.6911, 0.0262, 0.9555], ["O", 0.7003, 0.8607, 0.5661], ["Mg", 0.3764, 0.8606, 0.6621], ["Mg", 0.1315, 0.6526, 0.919], ["O", 0.9667, 0.9407, 0.48], ["O", 0.9261, 0.8714, 0.8749], ["Mg", 0.5865, 0.8022, 0.6113], ["O", 0.6872, 0.1037, 0.8087], ["O", 0.8487, 0.3488, 0.5965], ["O", 0.9559, 0.637, 0.6165], ["O", 0.7914, 0.3284, 0.7798], ["Mg", 0.2792, 0.5316, 0.712], ["Hf", 0.9138, 0.7278, 0.8405], ["O", 0.0834, 0.2142, 0.5572], ["Hf", 0.2681, 0.1161, 0.5977], ["O", 0.9598, 0.0759, 0.8019], ["O", 0.0995, 0.4466, 0.4826], ["O", 0.4651, 0.8308, 0.9641], ["O", 0.7048, 0.3024, 0.6755], ["O", 0.2445, 0.5402, 0.9463], ["Mg", 0.6382, 0.5214, 0.8902], ["Mg", 0.1247, 0.8609, 0.6002], ["Mg", 0.7973, 0.6495, 0.637], ["Mg", 0.6628, 0.687, 0.5366], ["O", 0.3154, 0.8359, 0.7199], ["O", 0.059, 0.7202, 0.8013], ["Hf", 0.656, 0.7228, 0.7936], ["O", 0.0513, 0.9072, 0.7278], ["Mg", 0.9991, 0.1497, 0.8868], ["Mg", 0.4811, 0.0069, 0.9504], ["O", 0.0813, 0.3396, 0.7722], ["Mg", 0.2214, 0.6891, 0.832], ["O", 0.8475, 0.0636, 0.5484], ["O", 0.4883, 0.7287, 0.5629], ["O", 0.7744, 0.5268, 0.9353], ["O", 0.673, 0.5743, 0.7556], ["O", 0.1557, 0.1911, 0.6441], ["Hf", 0.378, 0.2195, 0.7477], ["O", 0.7587, 0.0311, 0.7189], ["Mg", 0.8076, 0.9276, 0.9186], ["Mg", 0.1335, 0.0315, 0.8092], ["O", 0.7739, 0.7892, 0.4919], ["O", 0.4285, 0.0325, 0.5725], ["O", 0.7513, 0.6383, 0.8433], ["O", 0.498, 0.4509, 0.61], ["O", 0.2411, 0.9636, 0.6424], ["O", 0.5382, 0.889, 0.798], ["Mg", 0.4069, 0.2428, 0.8456], ["Mg", 0.7822, 0.2296, 0.5543], ["O", 0.0477, 0.7417, 0.959], ["O", 0.9933, 0.9644, 0.638], ["Mg", 0.8097, 0.158, 0.6781], ["Hf", 0.3731, 0.4644, 0.9084], ["O", 0.0599, 0.1882, 0.9475], ["O", 0.2864, 0.0318, 0.9527], ["O", 0.0539, 0.4124, 0.6689], ["O", 0.0049, 0.3187, 0.8594], ["Mg", 0.9437, 0.26, 0.7994], ["O", 0.0797, 0.452, 0.582], ["O", 0.2911, 0.8348, 0.494], ["O", 0.4694, 0.0621, 0.7272], ["O", 0.3608, 0.364, 0.9746], ["O", 0.7277, 0.5664, 0.5832], ["O", 0.2951, 0.3026, 0.8873], ["O", 0.8175, 0.8344, 0.7929], ["Mg", 0.2465, 0.9374, 0.8949], ["Mg", 0.9024, 0.5142, 0.5701], ["Mg", 0.7008, 0.4017, 0.7308], ["O", 0.7516, 0.3495, 0.8758], ["Mg", 0.8247, 0.9946, 0.8367], ["O", 0.615, 0.2569, 0.5797], ["O", 0.8032, 0.2903, 0.4963], ["Hf", 0.1117, 0.2907, 0.7125], ["O", 0.4957, 0.6635, 0.8142], ["Mg", 0.7201, 0.9547, 0.5121], ["O", 0.3172, 0.2805, 0.5716], ["Mg", 0.9494, 0.7775, 0.5093], ["O", 0.5408, 0.9341, 0.4942], ["O", 0.1823, 0.9932, 0.5598], ["O", 0.5329, 0.1805, 0.9604], ["O", 0.2465, 0.7625, 0.8886], ["O", 0.4473, 0.5189, 0.7313], ["Hf", 0.6795, 0.4049, 0.6211], ["O", 0.5673, 0.181, 0.8724], ["O", 0.4296, 0.9463, 0.8894], ["O", 0.7371, 0.0718, 0.6273], ["O", 0.2363, 0.8868, 0.7975], ["O", 0.2808, 0.5199, 0.8506], ["Mg", 0.4727, 0.3603, 0.5536], ["O", 0.5313, 0.9396, 0.6466], ["Hf", 0.8365, 0.9324, 0.6035], ["O", 0.5008, 0.4166, 0.4957], ["O", 0.1562, 0.0745, 0.8713], ["O", 0.6253, 0.6588, 0.9826], ["Hf", 0.557, 0.0041, 0.8483], ["O", 0.4823, 0.6025, 0.9016], ["Mg", 0.2209, 0.1777, 0.9222], ["O", 0.8652, 0.8828, 0.98], ["O", 0.6857, 0.9114, 0.8717], ["O", 0.6636, 0.0961, 0.4637], ["Hf", 0.0301, 0.0495, 0.5327], ["O", 0.1362, 0.6466, 0.698], ["O", 0.6014, 0.7855, 0.7281], ["Hf", 0.5491, 0.0989, 0.6141], ["O", 0.1098, 0.106, 0.4691], ["O", 0.8287, 0.1044, 0.8908], ["Hf", 0.3921, 0.9387, 0.7668], ["O", 0.4707, 0.7009, 0.6503], ["O", 0.3945, 0.0976, 0.806], ["Hf", 0.6607, 0.2879, 0.821], ["Hf", 0.7032, 0.2036, 0.9222], ["O", 0.212, 0.1237, 0.7344], ["O", 0.6272, 0.6145, 0.4721], ["O", 0.22, 0.7082, 0.6061], ["Hf", 0.9115, 0.4425, 0.8993], ["O", 0.5585, 0.277, 0.7599], ["O", 0.0936, 0.6899, 0.4728], ["Mg", 0.6639, 0.9102, 0.6895], ["Mg", 0.6307, 0.1122, 0.7492], ["Hf", 0.3768, 0.61, 0.597], ["O", 0.5242, 0.4085, 0.8387], ["Mg", 0.0235, 0.3018, 0.6149], ["Hf", 0.1078, 0.0306, 0.6826], ["O", 0.0107, 0.4174, 0.9513], ["O", 0.7506, 0.8124, 0.6461], ["Mg", 0.4235, 0.7644, 0.9051], ["O", 0.8376, 0.2769, 0.9582], ["Mg", 0.1735, 0.3707, 0.8318], ["Hf", 0.1578, 0.7648, 0.7473], ["O", 0.9971, 0.5901, 0.8781], ["O", 0.2872, 0.5102, 0.6454], ["Hf", 0.1892, 0.3816, 0.5385]]}, "structure_after_r2scan": {"lattice_angstrom": [[11.106, 0.0, 0.0], [0.0, 11.106, 0.0], [0.0, 0.0, 30.79]], "sites_fractional": [["Si", 0.0255, 0.0109, 0.4408], ["Ge", 0.2324, 0.2298, 0.4617], ["Si", 0.0114, 0.5655, 0.4776], ["Ge", 0.2343, 0.7577, 0.4542], ["Si", 0.5438, 0.0096, 0.4509], ["Ge", 0.7456, 0.2371, 0.4497], ["Si", 0.5337, 0.5037, 0.4584], ["Ge", 0.7291, 0.7243, 0.4444], ["Si", 0.1486, 0.342, 0.401], ["Ge", 0.383, 0.1238, 0.4122], ["Si", 0.1327, 0.874, 0.4001], ["Ge", 0.3789, 0.6169, 0.4163], ["Si", 0.6243, 0.3737, 0.4068], ["Ge", 0.8819, 0.1255, 0.4031], ["Si", 0.62, 0.869, 0.4006], ["Ge", 0.8935, 0.6076, 0.4099], ["Si", 0.0011, 0.2509, 0.3589], ["Ge", 0.2574, 0.0063, 0.3604], ["Si", 0.0009, 0.7467, 0.3612], ["Ge", 0.2497, 0.5022, 0.3644], ["Si", 0.5006, 0.2497, 0.3626], ["Ge", 0.749, 0.9988, 0.3594], ["Si", 0.4918, 0.7414, 0.3617], ["Ge", 0.7514, 0.4971, 0.362], ["Si", 0.1223, 0.125, 0.3156], ["Ge", 0.3778, 0.375, 0.3156], ["Si", 0.1223, 0.625, 0.3156], ["Ge", 0.3778, 0.875, 0.3156], ["Si", 0.6223, 0.125, 0.3156], ["Ge", 0.8778, 0.375, 0.3156], ["Si", 0.6223, 0.625, 0.3156], ["Ge", 0.8778, 0.875, 0.3156], ["Si", 0.0027, 0.0, 0.2705], ["Ge", 0.2472, 0.25, 0.2705], ["Si", 0.0027, 0.5, 0.2705], ["Ge", 0.2472, 0.75, 0.2705], ["Si", 0.5027, 0.0, 0.2705], ["Ge", 0.7472, 0.25, 0.2705], ["Si", 0.5027, 0.5, 0.2705], ["Ge", 0.7472, 0.75, 0.2705], ["Si", 0.1223, 0.375, 0.2254], ["Ge", 0.3778, 0.125, 0.2254], ["Si", 0.1223, 0.875, 0.2254], ["Ge", 0.3778, 0.625, 0.2254], ["Si", 0.6223, 0.375, 0.2254], ["Ge", 0.8778, 0.125, 0.2254], ["Si", 0.6223, 0.875, 0.2254], ["Ge", 0.8778, 0.625, 0.2254], ["Si", 0.0027, 0.25, 0.1804], ["Ge", 0.2472, 0.0, 0.1804], ["Si", 0.0027, 0.75, 0.1804], ["Ge", 0.2472, 0.5, 0.1804], ["Si", 0.5027, 0.25, 0.1804], ["Ge", 0.7472, 0.0, 0.1804], ["Si", 0.5027, 0.75, 0.1804], ["Ge", 0.7472, 0.5, 0.1804], ["Si", 0.1223, 0.125, 0.1353], ["Ge", 0.3778, 0.375, 0.1353], ["Si", 0.1223, 0.625, 0.1353], ["Ge", 0.3778, 0.875, 0.1353], ["Si", 0.6223, 0.125, 0.1353], ["Ge", 0.8778, 0.375, 0.1353], ["Si", 0.6223, 0.625, 0.1353], ["Ge", 0.8778, 0.875, 0.1353], ["Si", 0.9952, 0.0126, 0.0911], ["Ge", 0.2377, 0.252, 0.089], ["Si", 0.0005, 0.5028, 0.0879], ["Ge", 0.2427, 0.7536, 0.0891], ["Si", 0.4953, 0.0072, 0.093], ["Ge", 0.7427, 0.2545, 0.0865], ["Si", 0.5007, 0.5031, 0.0891], ["Ge", 0.7489, 0.7472, 0.0922], ["Si", 0.1024, 0.3667, 0.0401], ["Ge", 0.4021, 0.1553, 0.0464], ["Si", 0.1128, 0.8884, 0.0466], ["Ge", 0.3782, 0.6307, 0.0443], ["Si", 0.6183, 0.3878, 0.039], ["Ge", 0.8876, 0.1441, 0.0408], ["Si", 0.6173, 0.8768, 0.0535], ["Ge", 0.8816, 0.637, 0.0428], ["Si", 0.9736, 0.2808, 0.9783], ["Ge", 0.259, 0.0198, 0.0126], ["Si", 0.9727, 0.7934, 0.0008], ["Ge", 0.2564, 0.483, 0.0039], ["Si", 0.4999, 0.3166, 0.98], ["Ge", 0.7545, 0.9907, 0.0107], ["Si", 0.5209, 0.7501, 0.0049], ["Ge", 0.7312, 0.5418, 0.9948], ["O", 0.9188, 0.5974, 0.5164], ["Mg", 0.4117, 0.8806, 0.5357], ["Hf", 0.4026, 0.5152, 0.8013], ["O", 0.9711, 0.1609, 0.7027], ["Hf", 0.1, 0.5739, 0.6414], ["O", 0.3087, 0.5014, 0.5518], ["O", 0.3182, 0.3319, 0.7991], ["O", 0.4127, 0.1824, 0.6452], ["Mg", 0.3541, 0.3513, 0.6459], ["O", 0.2823, 0.3364, 0.7091], ["O", 0.971, 0.8761, 0.5635], ["O", 0.6849, 0.5364, 0.6735], ["O", 0.2575, 0.6185, 0.7754], ["O", 0.5462, 0.3875, 0.9355], ["Hf", 0.555, 0.6253, 0.7053], ["Mg", 0.8858, 0.9667, 0.757], ["O", 0.6833, 0.0234, 0.9587], ["O", 0.69, 0.8646, 0.5687], ["Mg", 0.3729, 0.8638, 0.6671], ["Mg", 0.1254, 0.6513, 0.9209], ["O", 0.962, 0.9445, 0.4821], ["O", 0.9169, 0.8684, 0.8783], ["Mg", 0.5786, 0.8037, 0.6142], ["O", 0.6781, 0.1033, 0.8116], ["O", 0.8401, 0.3513, 0.5994], ["O", 0.9466, 0.6368, 0.6198], ["O", 0.7821, 0.3274, 0.7825], ["Mg", 0.2675, 0.5301, 0.715], ["Hf", 0.9042, 0.7269, 0.8431], ["O", 0.0627, 0.2229, 0.5574], ["Hf", 0.2673, 0.1131, 0.6029], ["O", 0.9503, 0.0768, 0.8061], ["O", 0.0939, 0.4501, 0.4869], ["O", 0.4586, 0.8318, 0.9677], ["O", 0.6937, 0.2998, 0.6782], ["O", 0.2395, 0.54, 0.9489], ["Mg", 0.6325, 0.5234, 0.8925], ["Mg", 0.1174, 0.8621, 0.6024], ["Mg", 0.7882, 0.6481, 0.6401], ["Mg", 0.6555, 0.6878, 0.5387], ["O", 0.3067, 0.834, 0.7239], ["O", 0.0503, 0.7194, 0.8045], ["Hf", 0.645, 0.721, 0.7966], ["O", 0.0426, 0.9073, 0.7323], ["Mg", 0.9907, 0.1462, 0.8871], ["Mg", 0.4785, 0.0068, 0.9524], ["O", 0.0731, 0.3391, 0.7744], ["Mg", 0.216, 0.6915, 0.8348], ["O", 0.8393, 0.0651, 0.5511], ["O", 0.4806, 0.7286, 0.5659], ["O", 0.7687, 0.5268, 0.9381], ["O", 0.6585, 0.5699, 0.7597], ["O", 0.1462, 0.1877, 0.6471], ["Hf", 0.3677, 0.2184, 0.7509], ["O", 0.7494, 0.0309, 0.7225], ["Mg", 0.7991, 0.9263, 0.9215], ["Mg", 0.1267, 0.0359, 0.8087], ["O", 0.7683, 0.792, 0.4948], ["O", 0.4247, 0.029, 0.5767], ["O", 0.7412, 0.6375, 0.8464], ["O", 0.4889, 0.4511, 0.6134], ["O", 0.2353, 0.9618, 0.6468], ["O", 0.5273, 0.8862, 0.801], ["Mg", 0.3986, 0.2435, 0.8487], ["Mg", 0.7763, 0.2328, 0.556], ["O", 0.0436, 0.7409, 0.9615], ["O", 0.9847, 0.9574, 0.6424], ["Mg", 0.8015, 0.157, 0.6815], ["Hf", 0.3694, 0.4637, 0.9109], ["O", 0.0493, 0.1842, 0.9491], ["O", 0.2776, 0.0333, 0.9552], ["O", 0.0452, 0.4115, 0.6719], ["O", 0.9979, 0.3179, 0.862], ["Mg", 0.9353, 0.2611, 0.8018], ["O", 0.0729, 0.4539, 0.5856], ["O", 0.2816, 0.8348, 0.499], ["O", 0.4588, 0.0615, 0.7308], ["O", 0.3577, 0.3655, 0.9783], ["O", 0.7185, 0.5674, 0.5862], ["O", 0.2881, 0.3029, 0.8908], ["O", 0.8069, 0.8344, 0.7963], ["Mg", 0.2397, 0.9379, 0.8943], ["Mg", 0.8945, 0.5164, 0.5724], ["Mg", 0.6914, 0.4011, 0.7334], ["O", 0.7447, 0.3482, 0.8782], ["Mg", 0.8144, 0.993, 0.8398], ["O", 0.6074, 0.2571, 0.5825], ["O", 0.7987, 0.291, 0.4982], ["Hf", 0.1017, 0.2888, 0.7147], ["O", 0.4859, 0.6617, 0.8186], ["Mg", 0.7138, 0.9579, 0.5143], ["O", 0.3052, 0.2773, 0.5752], ["Mg", 0.9453, 0.7812, 0.5109], ["O", 0.5338, 0.9364, 0.4959], ["O", 0.1714, 0.0018, 0.5644], ["O", 0.5282, 0.1799, 0.9633], ["O", 0.2406, 0.7624, 0.8918], ["O", 0.4359, 0.5185, 0.7334], ["Hf", 0.6708, 0.404, 0.6235], ["O", 0.5589, 0.1808, 0.8753], ["O", 0.4224, 0.947, 0.8927], ["O", 0.7337, 0.0717, 0.6305], ["O", 0.2282, 0.8846, 0.8023], ["O", 0.275, 0.5212, 0.8539], ["Mg", 0.4587, 0.3652, 0.5556], ["O", 0.5275, 0.9416, 0.651], ["Hf", 0.8295, 0.9315, 0.6055], ["O", 0.5011, 0.423, 0.4989], ["O", 0.1504, 0.0766, 0.8721], ["O", 0.6245, 0.6625, 0.9857], ["Hf", 0.5478, 0.0043, 0.8505], ["O", 0.4773, 0.6031, 0.9066], ["Mg", 0.2099, 0.1776, 0.9236], ["O", 0.8607, 0.8817, 0.9831], ["O", 0.675, 0.9117, 0.8751], ["O", 0.6591, 0.0975, 0.466], ["Hf", 0.0218, 0.0551, 0.5347], ["O", 0.1251, 0.6462, 0.7013], ["O", 0.5966, 0.7816, 0.7309], ["Hf", 0.5464, 0.0992, 0.6172], ["O", 0.1075, 0.1074, 0.4712], ["O", 0.8205, 0.1028, 0.8941], ["Hf", 0.3811, 0.9384, 0.7705], ["O", 0.4622, 0.7025, 0.6534], ["O", 0.3868, 0.0966, 0.81], ["Hf", 0.6514, 0.2881, 0.8238], ["Hf", 0.6957, 0.2041, 0.9248], ["O", 0.2016, 0.1194, 0.7405], ["O", 0.6251, 0.6173, 0.4736], ["O", 0.2099, 0.7066, 0.6085], ["Hf", 0.9046, 0.4407, 0.9021], ["O", 0.5472, 0.2768, 0.7638], ["O", 0.0889, 0.6925, 0.4757], ["Mg", 0.6601, 0.9069, 0.6927], ["Mg", 0.6205, 0.112, 0.7519], ["Hf", 0.3675, 0.6104, 0.5998], ["O", 0.5139, 0.4086, 0.843], ["Mg", 0.0146, 0.304, 0.6168], ["Hf", 0.0978, 0.027, 0.6857], ["O", 0.0018, 0.4137, 0.9542], ["O", 0.7437, 0.8117, 0.6483], ["Mg", 0.4165, 0.7645, 0.9084], ["O", 0.8272, 0.2761, 0.9616], ["Mg", 0.1649, 0.3723, 0.8346], ["Hf", 0.1482, 0.7627, 0.7506], ["O", 0.988, 0.5893, 0.8814], ["O", 0.2786, 0.5107, 0.6487], ["Hf", 0.1775, 0.3806, 0.5415]]}, "definitions": "The barrier for holes is the channel's valence edge less the insulator's, and that for electrons is the insulator's conduction edge less the channel's. By our own rule, the glass's valence edge passes over one filled level for every 20 anions, which in oxides usually puts it 0.2 to 0.7 eV under the highest, and with nitrogen can put it further. Its conduction edge passes over up to as many empty levels that are spread over fewer than ten atoms.", "run_times": ["r²SCAN and HSE06 on the channel's crystal in our DFT code (8 atoms): 40 s on 16 vCPUs (AMD EPYC).", "melt, quench and vibrations of the glass with PET-MAD, 6 runs (113 atoms): 3,678 to 3,972 s each on 4 vCPUs (AMD EPYC).", "r²SCAN relaxation of the glass in our DFT code, 6 runs (113 atoms): 161 to 482 s each on 16 vCPUs (AMD EPYC, Intel Xeon).", "levels of the glass in our DFT code, once with HSE06 and twice with dielectric-dependent PBE0, 6 runs (113 atoms): 420 to 601 s each on 16 vCPUs (AMD EPYC).", "melt and quench of the insulator on the channel with PET-MAD, 10 runs (236 atoms): 1,159 to 1,449 s each on 16 vCPUs (AMD EPYC).", "r²SCAN relaxation of the stack in our DFT code, 10 runs (236 atoms): 202 to 686 s each on 16 vCPUs (AMD EPYC, Intel Xeon)."]}